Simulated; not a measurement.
{"fragment": "Al(acac)Cl2", "formula": "AlC5H7O2Cl2", "abbreviations": {"acac": "acetylacetonate, C5H7O2"}, "face": "NiAl(110)", "about": "Part of a network of reactions for the thermal atomic layer deposition of NiAl on itself. The slab was cut from the crystal at rev-vdW-DF2's lattice (a = 2.881 Å), and is 6.2 Å thick, with its lowest 50% of atoms held and Al and Ni outermost. In rev-vdW-DF2 it had the lowest surface energy of 8 endings of 5 low-index faces that aren't polar, each in its smallest cell, at chemical potentials midway between those of the film's equilibria with its two neighbouring solids. In rev-vdW-DF2's tests of this slab with Cl, CO and an adatom, a finer k-mesh than the energies' moved an energy of adsorption by up to 0.02 eV (1.2%), a wider cell (where the site was the same) by 0.01 eV (1.1%), and more held layers by 0.04 eV (2.9%), where the percentages are of those energies' mean size.", "method": "Plane-wave PAW DFT. rev-vdW-DF2 made the structures and vibrations, from starts that learned potentials proposed, and r²SCAN+rVV10, optB88-vdW and RPBE are single points on those structures. optB88-vdW is close kin to rev-vdW-DF2, so their agreement shows little, and RPBE has no dispersion, so it binds large fragments too weakly. A star marks what is adsorbed. Each fragment is alone in its cell on a clean face, where a film that grows is crowded and rough. Energies are electronic, with no zero-point energy unless they say so. The slab is Al56Ni56, with its lowest 56 atoms held, in a cell of 1.64 nm² by 25 Å, with a dipole correction. Its k-mesh is 2×2 shifted for structures and 3×3 for energies, which are extrapolated from a Gaussian smearing of 0.2 eV. Each energy had a search for lower electronic states. rev-vdW-DF2's also tested for a magnet, and the other methods have spin only where it found one. Free molecules and solids were relaxed in rev-vdW-DF2 too, in cells and meshes of their own, and each method has one cutoff for them and the slab. Atoms count as bonded within 1.22 times the sum of their covalent radii plus 0.1 Å, and hollows of different stacking aren't told apart. Wavenumbers are with the slab held still, so by the reduced mass the stretch of a bond to one of its atoms is too low, by up to about half where that atom is much the lighter.", "search": "The learned potential PET-MAD relaxed 112 starts, which were made by docking it at random sites. It then tried 96 changes to the lowest. Another learned potential relaxed 144 more starts. DFT relaxed 4 of the proposed structures.", "known_errors": ["Against 9 binding energies of H, O and small molecules on Ru, Rh and Ir, derived from measurements, the mean absolute error was 0.33 eV (29% of the mean size) in rev-vdW-DF2, 0.49 (43%) in r²SCAN+rVV10, 0.33 (29%) in optB88-vdW and 0.29 (25%) in RPBE. In rev-vdW-DF2, all of them were too strong. RPBE's error is mostly that of NH₃ and two alkanes, which it binds too weakly or not at all. In rev-vdW-DF2, 7 differences between them of over 0.2 eV (0.61 on average) were 25% off, and 100% had the right sign. So rev-vdW-DF2 missed our pass mark (0.2 eV and 25%, with differences under 50% off and 85% right in sign). Trends between faces are barely tested. No measured case had a halogen, a precursor or a large ligand, or was on Mo or a compound.", "In all 26 whole reactions that were checked against tabulated enthalpies (of metal halides, carbonyls and RuO₄), all four methods put the way from the gaseous precursor to the film too far uphill, by a mean 1.6 to 1.9 eV a molecule (47% to 57% of the mean size). Their spread doesn't show this error, and how it's shared among the steps is unknown.", "A random 75 early fragments were searched again, about three times as hard and from another seed. In rev-vdW-DF2 that found a state over 0.1 eV lower (3% of a mean formation energy) in 6 of them, by at most 0.8 eV. The larger ones among them had had about 50 to 65 starts on PET-MAD, where later ones have 112."], "first_starts_that_became_something_else_on_PET-MAD": {"Al(acac)Cl* + Cl*": 55}, "adsorption_energy_eV": {"reaction": "Al(acac)Cl2(g) → Al(acac)Cl2*", "rev-vdW-DF2": -1.05, "r²SCAN+rVV10": -1.14, "optB88-vdW": -1.13, "RPBE": 0.42, "range": "1.56 eV, 167% of their mean size (0.09 eV without RPBE)", "signs": "differ, but only by RPBE's"}, "formation_energy_eV": {"reaction": "Al(solid) + 5 CH4(g) + 2 H2O(g) + 2 HCl(g) → Al(acac)Cl2* + 9.5 H2(g)", "rev-vdW-DF2": 0.05, "r²SCAN+rVV10": 0.42, "optB88-vdW": -0.46, "RPBE": 2.66, "range": "3.12 eV, 348% of their mean size (0.88 eV without RPBE)", "signs": "differ"}, "desorption": {"about": "Whole, by detailed balance with an ideal gas, assuming that every collision sticks with no barrier, on 15 sites a nm². It may react sooner. The adsorbate's atoms vibrate harmonically on a rigid slab, with imaginary modes and those under 50 cm⁻¹ raised to that, which understates the entropy of what is loosely bound.", "°C": [200, 300, 400], "rev-vdW-DF2_zero_point_change_on_adsorbing_eV": -0.02, "free_energy_of_adsorption_at_10_Pa_eV": {"rev-vdW-DF2": [0.33, 0.61, 0.89], "r²SCAN+rVV10": [0.23, 0.51, 0.79], "optB88-vdW": [0.25, 0.53, 0.8]}, "log10_rate_constant_per_s": {"rev-vdW-DF2": [7.3, 9.1, 10.3], "r²SCAN+rVV10": [6.3, 8.2, 9.6], "optB88-vdW": [6.4, 8.4, 9.7], "range": [1.0, 0.9, 0.7]}, "unbound_at_this_structure_or_too_weakly_bound_for_a_rate_in": ["RPBE"]}, "in_rev-vdW-DF2": {"bonded": "Al to 2 Al and 1 Ni; O to 1 Al; Cl to 1 Al (×2)", "bonds_to_the_slab_Å": {"Al1–Ni(s)": [2.34], "Al1–Al(s)": [3.08, 3.1], "O7–Al(s)": [1.98], "Cl16–Al(s)": [2.71], "Cl17–Al(s)": [2.34]}, "own_bonds_Å": {"C2–C6": 1.48, "Al1–O7": 2.06, "C6–O7": 1.32, "C6–C8": 1.39, "C8–C10": 1.41, "C10–C11": 1.5, "Al1–O15": 1.83, "C10–O15": 1.29, "Al1–Cl16": 2.26, "Al1–Cl17": 2.47}, "bader_charge_e": -0.43, "bader_charges_e": {"Al1": 2.24, "C2": -0.0, "C6": 0.66, "O7": -1.39, "C8": -0.02, "C10": 0.75, "C11": 0.02, "O15": -1.3, "Cl16": -0.83, "Cl17": -0.83}, "work_function_eV": {"clean": 4.87, "with_it": 4.02}, "d_band_centre_of_the_bonded_atoms_when_clean_eV": -1.54, "largest_move_of_a_slab_atom_Å": 0.17, "wavenumbers_cm-1": "25 47 58 63 80 86 102 120 130 131 152 156 182 204 220 240 259 293 371 383 426 473 526 569 632 672 789 936 941 998 1001 1014 1016 1172 1279 1325 1346 1352 1394 1415 1417 1420 1495 1549 2860 2945 2957 3008 3047 3061 3124", "poses_and_their_eV_above_it_on_the_structures_mesh": [["Al to 2 Al and 1 Ni; O to 1 Al; Cl to 1 Al (×2)", 0.0], ["C to 1 Ni (×2); O to 1 Al (×2); C to 1 Al and 1 Ni", 0.09], ["C to 1 Al and 1 Ni; O to 1 Al (×2); C to 1 Ni (×2)", 0.09], ["C to 1 Ni; O to 1 Al; C to 1 Al", 0.26]], "structure_Å": "Al1 0.00 0.00 2.10; C2 0.25 -4.15 3.18; H3 0.14 -4.65 4.14; H4 -0.29 -4.72 2.39; H5 1.31 -4.15 2.87; C6 -0.24 -2.75 3.22; O7 -0.21 -2.05 2.11; C8 -0.75 -2.19 4.39; H9 -0.83 -2.83 5.27; C10 -1.26 -0.88 4.47; C11 -2.02 -0.43 5.68; H12 -2.11 -1.21 6.44; H13 -3.02 -0.10 5.36; H14 -1.52 0.45 6.11; O15 -1.12 0.00 3.54; Cl16 2.13 -0.32 2.79; Cl17 0.08 2.44 2.47; Al(s) 2.27 -0.69 0.10; Al(s) -0.08 -2.39 0.16; Ni(s) -0.11 0.11 -0.24; Al(s) -0.09 2.62 0.14"}, "run_times": ["a search for a fragment's poses with the learned potential PET-MAD (129 atoms): 1,115 s on 16 vCPUs (AMD EPYC).", "relaxations with a learned potential, and not DFT (129 atoms): 21 s on one shared H100.", "rev-vdW-DF2 relaxation of a slab, 5 runs (112 to 129 atoms): 39 to 377 s each on 16 vCPUs (AMD EPYC).", "rev-vdW-DF2 single point on a slab, with a search for lower electronic states, 4 runs (112 to 129 atoms): 30 to 573 s each on 16 vCPUs (AMD EPYC).", "r²SCAN+rVV10 single point on a slab, with a search for lower electronic states, 2 runs (112 to 129 atoms): 181 to 237 s each on 16 vCPUs (AMD EPYC).", "optB88-vdW single point on a slab, with a search for lower electronic states, 2 runs (112 to 129 atoms): 49 to 99 s each on 16 vCPUs (AMD EPYC).", "RPBE single point on a slab, with a search for lower electronic states, 2 runs (112 to 129 atoms): 39 to 114 s each on 16 vCPUs (AMD EPYC).", "rev-vdW-DF2 force constants of an adsorbate by finite differences in the DFT code, 3 runs (129 atoms): 1,033 to 1,287 s each on 16 vCPUs (AMD EPYC)."]}